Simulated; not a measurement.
{"formula": "TiNb2O7", "space_group": "Cm", "property": "piezoelectric response", "method": {"name": "r²SCAN, from the Berry phases and stresses of strained cells, the Born charges and the vibrations at Γ, at 0 K", "program": "dft", "known_error": "In our tests of r²SCAN on three crystals like wurtzite, d₃₃ was 2 to 20% from the measured one, and a soft crystal's coefficients, or those whose electrons' and atoms' parts largely cancel, can be much further off."}, "notes": ["The remaining notes are on the crystal's structure and ground state.", "The gap in r²SCAN is typically 20 to 30% too narrow, by our tests."], "structure": {"cell": {"a": 20.558, "b": 3.809, "c": 11.908, "beta": 120.61}, "sites": [["Ti", "2a", 0, 0, 0], ["Ti", "2a", 0.2161, 0, 0.728], ["Ti", "2a", 0.5937, 0, 0.725], ["Nb", "2a", 0.1106, 0, 0.3647], ["Nb", "2a", 0.1772, 0, 0.9891], ["Nb", "2a", 0.2931, 0, 0.3643], ["Nb", "2a", 0.3684, 0, 0.9897], ["Nb", "2a", 0.4126, 0, 0.7351], ["Nb", "2a", 0.4772, 0, 0.3646], ["O", "2a", 0.0013, 0, 0.3614], ["O", "2a", 0.0431, 0, 0.1683], ["O", "2a", 0.0839, 0, 0.9817], ["O", "2a", 0.1198, 0, 0.7646], ["O", "2a", 0.1669, 0, 0.5494], ["O", "2a", 0.193, 0, 0.3443], ["O", "2a", 0.2432, 0, 0.163], ["O", "2a", 0.2675, 0, 0.9433], ["O", "2a", 0.3165, 0, 0.7797], ["O", "2a", 0.3437, 0, 0.5578], ["O", "2a", 0.3922, 0, 0.3744], ["O", "2a", 0.4184, 0, 0.17], ["O", "2a", 0.4667, 0, 0.9569], ["O", "2a", 0.5035, 0, 0.7405], ["O", "2a", 0.5424, 0, 0.5525], ["O", "2a", 0.5832, 0, 0.3574], ["O", "2a", 0.6654, 0, 0.9398], ["O", "2a", 0.6946, 0, 0.7358], ["O", "2a", 0.7924, 0, 0.356], ["O", "2a", 0.8907, 0, 0.9834], ["O", "2a", 0.9214, 0, 0.7829]], "relaxed_in": "r²SCAN", "starting_structure": "a calculated one from the Materials Project"}, "values": {"largest_longitudinal_e_C_per_m2": null, "largest_longitudinal_d_pC_per_N": null, "largest_shear_d_pC_per_N": null, "size_of_hydrostatic_d_pC_per_N": null, "largest_longitudinal_g_mV_m_per_N": null, "largest_thickness_coupling_k2_percent": null, "largest_shear_thickness_coupling_k2_percent": null, "largest_clamped_film_e31f_C_per_m2": null, "largest_harvesting_figure_GPa": null, "e_C_per_m2": null, "d_pC_per_N": null}, "ground_state": {"method": "r²SCAN", "program": "dft", "energy_above_hull_meV_per_atom": 9, "magnetic_order": "none"}, "notes_on_the_results": {"notes": ["No reliable coefficients were found. A vibration at Γ is imaginary, at 133i cm⁻¹, so in r²SCAN the crystal would distort, unless zero-point motion or heat holds it. The response to a strain is given only at a minimum. That vibration's kinetic energy is 77% Nb and 23% O. Moving the atoms along the vibration at 133i cm⁻¹ would lower the space group to P1."]}, "run_times": {"this_property": ["r²SCAN DFPT Γ-point phonons, permittivity and Born charges with their ground state (30 atoms, 40 k-points, further k-points of its own for the field's response): 2.7 min on 16 vCPUs (AMD EPYC)."]}}